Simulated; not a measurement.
{"formula": "NaYSiS4", "space_group": "P2_1", "property": "lattice thermal conductivity", "of": {"temperature_K": 300}, "method": {"name": "the phonons' Boltzmann equation with three-phonon, four-phonon and isotope scattering, and wave-like tunnelling between branches, on forces from r²SCAN", "program": "The DFT code, phono3py 4.13 and FourPhonon 1.3, with our own scripts for the force constants", "known_error": "In our test of r²SCAN near 300 K on 7 crystals with such strongly damped phonons, it was typically a factor of 1.4 from the measured value, and mostly too low."}, "notes": ["The crystal is taken as perfectly ordered, and any mixing of its elements on one kind of site, as in a solid solution, would usually lower the conductivity, and greatly if their masses differ widely.", "The conductivity is a mean over directions, for the perfect lattice as it is at 0 K, whether or not that survives to this temperature.", "The force constants were fitted to the forces in 142 randomly displaced supercells, with Born charges found by perturbation theory with r²SCAN.", "The strongest bonds set the cubic forces' share, which says little of a loosely held atom.", "The carriers' medians are weighted by the heat that each mode carries, and that of the free path needn't be the product of the other two. These medians follow whichever modes still carry the heat, so more scattering can raise them.", "The carriers' speed along a direction is only its part that way, and the figures that name no direction are of the mean.", "Branches are counted from the lowest at each wavevector.", "The phonons' mesh has 567 wavevectors, and a listed mode's share of the heat is that of all its equivalent wavevectors together. The modes nearest Γ also stand for the longer waves that the mesh misses, so their shares, and those of the lowest frequencies, depend on the mesh. The four-phonon rates are sampled at random, so the lifetime and share of a mode that is scattered mostly that way can be far off.", "Tunnelling between branches is in the conductivity, and is left out of the shares of the heat and of the medians.", "An element's sites are numbered in the order in which the structure lists them.", "Wavevectors q are in the reciprocal axes of the conventional cell.", "The remaining notes are on the crystal's structure and ground state.", "The gap in r²SCAN is typically 20 to 30% too narrow, by our tests."], "caution": "Some of these results are doubtful; see the notes after them.", "structure": {"cell": {"a": 6.387, "b": 6.608, "c": 7.822, "beta": 106.34}, "sites": [["Na", "2a", 0.2365, 0, 0.4375], ["Y", "2a", 0.2742, 0.9744, 0.9472], ["Si", "2a", 0.268, 0.4375, 0.1875], ["S", "2a", 0.0642, 0.4219, 0.3548], ["S", "2a", 0.0794, 0.3846, 0.9203], ["S", "2a", 0.466, 0.7023, 0.2225], ["S", "2a", 0.4882, 0.7085, 0.7579]], "relaxed_in": "r²SCAN", "starting_structure": "a guess, made by putting other elements into another crystal's structure, and relaxing or resizing it with learned potentials"}, "values": {"conductivity_W_per_m_K": 0.75, "conductivity_by_axis_W_per_m_K": {"a": 1.0, "b": 0.82, "c": 0.47}, "principal_conductivities_W_per_m_K": [0.39, 0.82, 1.0], "isotopically_pure_conductivity_W_per_m_K": 0.77, "conductivity_in_100_nm_grains_W_per_m_K": 0.67, "conductivity_by_axis_within_one_100_nm_grain_W_per_m_K": {"a": 0.91, "b": 0.76, "c": 0.42}, "frequency_below_which_heat_is_carried_in_100_nm_grains_cm-1": {"50%": 42, "90%": 277}, "percent_of_heat_by_the_lowest_three_branches_in_100_nm_grains": 70, "lattice_thermal_diffusivity_mm2_per_s": 0.47, "isochoric_heat_capacity_MJ_per_m3_K": 1.61, "heat_carriers": {"median_free_path_nm": 8.8, "median_speed_km_per_s": 2.3, "median_lifetime_ps": 3.0, "percent_of_heat_capacity_that_carries_half_the_heat": 0.69}, "heat_carriers_along_the_best_direction": {"median_speed_km_per_s": 2.1, "median_lifetime_ps": 3.5, "percent_of_heat_capacity_that_carries_half_the_heat": 0.3}, "heat_carriers_along_the_worst_direction": {"median_speed_km_per_s": 1.5, "median_lifetime_ps": 4.7, "percent_of_heat_capacity_that_carries_half_the_heat": 0.2}, "frequency_below_which_heat_is_carried_cm-1": {"50%": 39, "90%": 256}, "percent_of_heat_by_frequency_cm-1": {"0 to 100": 78, "100 to 200": 9, "200 to 300": 5, "300 to 400": 1, "400 to 500": 0, "500 to 600": 6}, "percent_of_heat_by_branch": {"1": 20, "2": 26, "3": 28, "4": 1, "5": 1, "6": 1, "7 to 42": 23}, "modes_that_carry_the_most_heat": [{"branch": 3, "at": "q = (1/9, 0, 0)", "equivalent_wavevectors": 2, "frequency_cm-1": 32, "speed_km_per_s": 5.4, "lifetime_ps": 15, "percent_of_heat": 6.7}, {"branch": 3, "at": "q = (1/9, 1/9, 0)", "equivalent_wavevectors": 4, "frequency_cm-1": 39, "speed_km_per_s": 4.7, "lifetime_ps": 4.4, "percent_of_heat": 2.6}, {"branch": 3, "at": "q = (0, 1/9, 0)", "equivalent_wavevectors": 2, "frequency_cm-1": 27, "speed_km_per_s": 4.6, "lifetime_ps": 7.9, "percent_of_heat": 2.5}, {"branch": 3, "at": "q = (1/9, 0, −1/7)", "equivalent_wavevectors": 2, "frequency_cm-1": 37, "speed_km_per_s": 5.1, "lifetime_ps": 5.3, "percent_of_heat": 2.3}, {"branch": 2, "at": "q = (1/9, 1/9, 0)", "equivalent_wavevectors": 4, "frequency_cm-1": 25, "speed_km_per_s": 3.0, "lifetime_ps": 9.4, "percent_of_heat": 2.2}, {"branch": 2, "at": "q = (1/9, 1/9, −1/7)", "equivalent_wavevectors": 4, "frequency_cm-1": 27, "speed_km_per_s": 3.0, "lifetime_ps": 7.8, "percent_of_heat": 1.8}, {"branch": 2, "at": "q = (0, 1/9, 1/7)", "equivalent_wavevectors": 4, "frequency_cm-1": 23, "speed_km_per_s": 2.6, "lifetime_ps": 9.8, "percent_of_heat": 1.8}, {"branch": 2, "at": "q = (0, 1/9, 0)", "equivalent_wavevectors": 2, "frequency_cm-1": 15, "speed_km_per_s": 2.6, "lifetime_ps": 16, "percent_of_heat": 1.7}], "heat_capacity_weighted_anharmonic_linewidth_percent_of_frequency": 6.5, "that_linewidth_without_four_phonon_scattering_percent": 4.2, "cubic_forces_at_classical_thermal_displacements_percent_of_harmonic": 18, "four_phonon_percent_of_heat_carrying_phonons_scattering": 21, "tunnelling_percent_of_conductivity": 29}, "ground_state": {"method": "r²SCAN", "program": "dft", "energy_above_hull_meV_per_atom": 0, "magnetic_order": "none"}, "notes_on_the_results": {"notes": ["The direction of the lowest principal value lies 5° from the normal to a and b.", "The conductivity would be 23% higher without four-phonon scattering, and unchanged in the relaxation-time approximation.", "Our own correction for the longest sound waves, which phono3py's mesh samples poorly, gives 11% of the conductivity.", "The grains' walls are taken to scatter every phonon. The conductivity in grains includes 0.22 W/(m K) of tunnelling, which was calculated again with the walls' scattering added to the modes' widths. The values by axis within one grain include tunnelling.", "Tunnelling isn't calculated again for the mean values without four-phonon scattering and with one isotope of each element, but is held at 0.22 W/(m K).", "By the fitted force constants, the lowest optical mode at Γ is 70 cm⁻¹, with 78% of its kinetic energy on Na and 18% on S (16% on S1); and the lowest mode of the waves that double the cell, at q = (0, 0, 1/2), is 23 cm⁻¹, moving the atoms mostly along b, with 45% of its kinetic energy on S (12% on S4 and 12% on S3), 38% on Y and 11% on Si. Under 40 cm⁻¹ the fit can be off by tens of cm⁻¹, and can hide a weak instability. A mode can be low because its atoms are heavy, so these shares needn't show which atom is held most loosely.", "At 300 K its phonons are strongly damped. Heat then also shifts their frequencies, which is left out, and can change the value by a third or more.", "A separate calculation of its harmonic spectrum, by frozen waves, found no imaginary mode at its own wavevectors."]}, "run_times": {"this_property": ["Drawing of randomly displaced supercells: 2 s on 4 vCPUs (AMD EPYC).", "r²SCAN single point, 140 runs: from 6 s (56 atoms, 4 k-points) to 44 s (70 atoms, 2×2×2 k-mesh) on 16 vCPUs, summing to 40 min.", "r²SCAN single point, 6 runs (42 atoms, 6 k-points): 18 to 19 s each on 4 vCPUs (Intel Xeon), summing to 1.9 min.", "r²SCAN DFPT permittivity and Born charges with their ground state (14 atoms, 30 k-points, further k-points of its own for the field's response): 30 s on 16 vCPUs (Intel Xeon).", "phono3py and FourPhonon, phonon Boltzmann transport with three-phonon scattering and randomly sampled four-phonon processes, after a fit of force constants to given forces (14 atoms, 567 three-phonon q-points): 12 min on 16 vCPUs (AMD EPYC).", "Together these used 14 vCPU-hours."]}}